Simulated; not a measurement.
{"formula": "CaSi2O5", "space_group": "P-1", "property": "vacancy", "of": {"defect": "Ca vacancy", "site": ["Ca", "2i", 0.113, 0.5291, 0.2134], "charge": 0}, "method": {"name": "r²SCAN supercell, relaxed in a fixed cell", "program": "dft", "known_error": "In 25 pure metals the vacancy's energy was 0.3 eV from the measured one on average and up to 1.1 eV off, and five vacancies other than O's in compounds with a gap were 0.2 to 1.1 eV too low; no alloy or metallic compound was checked, and of magnetic compounds only two oxides, whose O vacancies were 0.3 and 0.9 eV too high."}, "notes": ["It is in a supercell of 128 atoms that repeats every 10.4 Å.", "In the compound the chemical potential of Ca is at most its element's, and wherever it is lower, the vacancy costs less by as much.", "Only the neutral defect was calculated, though in a crystal with a gap a charged one may cost less.", "An element's sites are numbered in the order in which the structure lists them.", "The remaining notes are on the crystal's structure and ground state.", "The measured crystal that matches it was made under high pressure, and may be only metastable at normal pressure.", "The gap in r²SCAN is typically 20 to 30% too narrow, by our tests."], "caution": "Some of these results are doubtful; see the notes after them.", "structure": {"cell": {"a": 6.52, "b": 7.243, "c": 7.55, "alpha": 69.52, "beta": 81.62, "gamma": 84.79}, "sites": [["Ca", "2i", 0.113, 0.5291, 0.2134], ["Ca", "2i", 0.318, 0.9587, 0.3202], ["Si", "1a", 0, 0, 0], ["Si", "1h", 0.5, 0.5, 0.5], ["Si", "2i", 0.1581, 0.1841, 0.5785], ["Si", "2i", 0.3, 0.7468, 0.778], ["Si", "2i", 0.3739, 0.3015, 0.93], ["O", "2i", 0.025, 0.8477, 0.2417], ["O", "2i", 0.0696, 0.199, 0.387], ["O", "2i", 0.1204, 0.8054, 0.9339], ["O", "2i", 0.2167, 0.496, 0.9002], ["O", "2i", 0.2496, 0.3998, 0.5386], ["O", "2i", 0.2537, 0.1002, 0.9853], ["O", "2i", 0.3263, 0.9985, 0.6338], ["O", "2i", 0.3846, 0.6893, 0.5809], ["O", "2i", 0.4499, 0.6573, 0.2554], ["O", "2i", 0.4779, 0.2761, 0.1231]], "relaxed_in": "r²SCAN", "starting_structure": "a measured one from the Crystallography Open Database"}, "values": {"formation_energy_with_its_atom_put_in_its_element_eV": 10.4, "the_same_with_no_atom_moved_eV": 11.25, "element_as": "fcc Ca (space group Fm-3m)", "change_of_net_moment_muB": 2.0}, "ground_state": {"method": "r²SCAN", "program": "dft", "energy_above_hull_meV_per_atom": 62, "magnetic_order": "none"}, "notes_on_the_results": {"notes": ["Of the sites that DFT relaxed, the cheapest is Ca1.", "Relaxing moves the nearest atoms: 7 O by between 0.01 Å inwards and 0.24 Å outwards.", "The crystal's gap in r²SCAN is 5.86 eV, and the vacancy leaves 2.0 empty states in it, about 0.6 eV above the valence band.", "Many real oxides, nitrides and halides trap a hole on one or two anions beside a cation's vacancy, and a functional without exact exchange tends to spread it. So such a vacancy's empty levels may lie much deeper in the gap, and nothing here shows that it is a shallow acceptor.", "A learned potential (PET-OMat) gave DFT its first guesses, and found no other low minimum by pushing the atoms around this vacancy. Eight further starting structures for DFT had a new bond between two of the vacancy's anions. Those gave no clearly lower form. Also relaxed: Ca2, 0.30 eV higher (its largest move is O's 0.31 Å); Ca1 from a starting structure with bonded anions, 0.81 eV higher (its largest move is O's 1.11 Å, its shortest new contact is O–O at 1.46 Å and its highest filled level lies about 0.3 eV above the valence band); Ca1 from a starting structure with bonded anions, 1.42 eV higher (its largest move is O's 1.09 Å, its shortest new contact is O–O at 1.59 Å and its highest filled level lies about 0.4 eV above the valence band)."]}, "run_times": {"this_property": ["The learned potential PET-OMat, relaxations of a supercell with a vacancy (127 atoms, 2 defect positions): 5.0 min on 16 vCPUs (AMD EPYC).", "r²SCAN relaxation in a fixed cell, 21 runs (6 k-points): from 57 s (128 atoms, 5 steps) to 4.2 min (127 atoms, spin-polarised, 10 steps) on 16 vCPUs (AMD EPYC), summing to 40 min.", "r²SCAN single point, 31 runs: from 12 s (32 atoms, 48 k-points) to 4.7 min (127 atoms, 12 k-points, spin-polarised) on 16 vCPUs, summing to 46 min.", "r²SCAN single point (32 atoms, 24 k-points): 15 s on 4 vCPUs (AMD EPYC).", "Together these used 24 vCPU-hours.", "Its runs, timed or not, include those on the perfect crystal, but not any shared ones behind its element's energy."]}}